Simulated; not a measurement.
{"formula": "In2Te2S", "space_group": "Imm2", "property": "piezoelectric response", "method": {"name": "r²SCAN+rVV10, from the Berry phases and stresses of strained cells, the Born charges and the vibrations at Γ, at 0 K, with the response to a field in r²SCAN", "program": "dft", "known_error": "In our tests of r²SCAN on three crystals like wurtzite, d₃₃ was 2 to 20% from the measured one, and a soft crystal's coefficients, or those whose electrons' and atoms' parts largely cancel, can be much further off."}, "notes": ["The coefficients are the independent ones of one domain, in Voigt's notation, with x along a and y in the plane of a and b. e is for a held strain, and d for a free crystal.", "The values leave out spin–orbit coupling.", "The remaining notes are on the crystal's structure and ground state.", "The gap in r²SCAN+rVV10 is typically 20 to 30% too narrow, by our tests.", "With spin–orbit coupling a gap in r²SCAN+rVV10 is usually too narrow, so it needn't be nearer the real one than the gap without."], "structure": {"cell": {"a": 4.362, "b": 12.73, "c": 5.889}, "sites": [["In", "4d", 0, 0.1507, 0], ["Te", "4d", 0, 0.3532, 0.1906], ["S", "2a", 0, 0, 0.2505]], "relaxed_in": "r²SCAN+rVV10", "starting_structure": "a calculated one, made by putting other elements into a structure from the Materials Project or the Crystallography Open Database and relaxing it with the learned potential PET-OMat"}, "values": {"largest_longitudinal_e_C_per_m2": 0.39, "largest_longitudinal_d_pC_per_N": 11.3, "largest_shear_d_pC_per_N": 25.5, "size_of_hydrostatic_d_pC_per_N": 4.4, "largest_longitudinal_g_mV_m_per_N": 116, "largest_thickness_coupling_k2_percent": 2.7, "largest_shear_thickness_coupling_k2_percent": 9.7, "largest_clamped_film_e31f_C_per_m2": 0.28, "largest_harvesting_figure_GPa": 0.8, "e_C_per_m2": {"e15": -0.05, "e24": 0.4, "e31": 0.01, "e32": 0.15, "e33": 0.12}, "d_pC_per_N": {"d15": -2.7, "d24": 25.5, "d31": -1.4, "d32": 1.0, "d33": 4.7}, "elastic_constants_GPa": {"C11": 55.7, "C12": 6.6, "C13": 16.9, "C22": 74.3, "C23": 17.4, "C33": 26.4, "C44": 15.5, "C55": 19.4, "C66": 7.1}}, "ground_state": {"method": "r²SCAN+rVV10", "program": "dft", "energy_above_hull_meV_per_atom": 45, "magnetic_order": "none"}, "notes_on_the_results": {"notes": ["The longitudinal e is largest in size along (x, y, z) = (0.00, 0.79, 0.62), at +0.39 C/m². Of that, −0.42 comes from the electrons with the atoms held, and +0.81 from the atoms' shifts.", "A plate's most nearly longitudinal thickness vibration has a coupling k² of up to 2.7%, with the plate's normal along (x, y, z) = (0.00, 0.65, 0.76). Along it, the static permittivity with the cell held is 10.2, and the stiffness against stretching is 45 GPa. A shear thickness vibration's k² is up to 9.7%, with the normal along b. Its motion is along (x, y, z) = (0.00, 0.00, 1.00), with an e of 0.40 C/m² in size and a stiffness at zero field of 15.5 GPa. The static permittivity along that normal is 10.6.", "In a film that its substrate holds in the plane, the transverse coefficient e₃₁,f, which is the charge on its faces for a stretch in the plane, is up to 0.28 C/m² in size, with the film's normal along (x, y, z) = (0.00, 0.72, 0.69). With that normal, e₃₁,f is −0.28 C/m² for a stretch along (x, y, z) = (0.00, −0.69, 0.72), against −0.13 for one across that. Of the −0.28, +0.36 comes from the electrons with the atoms held, and −0.64 from the atoms' shifts, to which the vibration at 333 cm⁻¹ (85% S and 15% In, by kinetic energy) gives −0.45. The harvesting figure e₃₁,f²/ε is up to 0.8 GPa, with the normal along (x, y, z) = (0.00, 0.71, 0.70), where the film's relative permittivity is 10.6.", "In size, the largest longitudinal d is 11.3 pC/N, along (x, y, z) = (0.00, 0.77, 0.64). The largest voltage coefficient g of a plate with electrodes on its faces, which is d over the free crystal's permittivity, both along its normal, is 116 mV m/N, along (x, y, z) = (0.00, 0.75, 0.67). The largest shear coefficient of any cut is 25.5 pC/N in size, with the field along b, and the shear in a plane that contains the field. The hydrostatic coefficient, which is the polarisation that an equal pressure on all sides gives, is 4.4 pC/N in size. For a field along the polar axis, in whichever sense gives the larger result, the least of the three principal strain coefficients is −1.4 pC/N."]}, "run_times": {"this_property": ["r²SCAN+rVV10 finite-difference Γ-point phonons with their ground state (5 atoms, 144 k-points): 34 s on 16 vCPUs (AMD EPYC).", "r²SCAN DFPT permittivity and Born charges with their ground state (5 atoms, 144 k-points, 576-point k-mesh for the density and further k-points of its own for the field's response): 40 s on 16 vCPUs (AMD EPYC).", "r²SCAN+rVV10 single point with Berry-phase polarisation (5 atoms, 8×8×8 k-mesh): 57 s on 4 vCPUs (AMD EPYC).", "r²SCAN+rVV10 single point with Berry-phase polarisation, 6 runs (5 atoms, 8×8×8 k-mesh): 23 to 30 s each on 16 vCPUs, summing to 2.6 min.", "Together these used 66 vCPU-minutes."]}}